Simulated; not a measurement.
{"material": "amorphous Al₅₈Si₂₅P₁₇ oxide", "family": "silicate glasses and oxynitrides", "design": {"base": "Al", "second": "P", "second_percent": 17, "third": "Si", "third_percent": 25, "fourth": null, "fourth_percent": 0, "nitrogen": 0}, "nominal_atomic_percent": {"Al": 20.75, "O": 64.22, "P": 6.08, "Si": 8.94}, "method": "The learned potential PET-MAD-S 1.6 cooled 6 melts of about 100 atoms (starting temperature 3600 to 4300 K) at 79 to 95 K/ps, with its pressure corrected to DFT's, to 45% of their starting temperature, and then to 300 K in a few ps. r²SCAN+rVV10 then relaxed each glass's atoms and volume at 0 K. Springs kept the hot anions from pairing. So fast a quench leaves more disorder than a real glass has, and the composition may really crystallise or unmix. VASP then calculated the cells in r²SCAN+rVV10 at one k-point, without spin. A cell counts as relaxed if no force is over 0.15 eV/Å. A learned potential proposes how the ions follow a strain or a field, and directions in which it slides are pinned. That can leave one cell's modulus a fifth too high. The moduli are Voigt's averages, an upper bound. Neighbours are counted within 1.32 times the cation's usual distance to its three nearest anions, and their means are over the cations. The mean bond length averages each kind of bond's median. The formation energy is from the elements' crystals and molecules, whose runs had their own cutoff and k-meshes, with no correction. The electrons' responses are plain r²SCAN's. The spectrum is of independent electrons on a finer mesh, with the empty bands raised by HSE06's shift. Tauc's line is fitted where α is 30,000 to 200,000 per cm, and no gap is given where it ends well below the cells' lowest transitions. The index is at 633 nm, from ε∞ in a finite field, with that spectrum's dispersion.", "check_against_measurements": {"summary": "Against measurements on dense films and bulk glasses of oxides and oxynitrides, this method's mean error, and its root-mean-square error in a change, were: density 1% low and 5% (45 cases); Young's modulus 18% low and 21% (29 cases); index 1% high and 3% (34 cases); dielectric constant κ 3% low and 37% (76 cases); Tauc gap 13% low and 23% (31 cases, and 1 with no value). Over amorphous materials of all sorts, they were 1% high and 2% for 50 bond lengths, and 1% high and 13% for 53 coordination numbers. No formation energy or thermal conductivity was compared.", "properties": {"density": {"bar": "met", "least_change_taken_as_resolved": "12%"}, "Young's modulus": {"bar": "missed, with an error in a change of 21% (23% among films), against a bar of 11% and 64% for predicting no change", "least_change_taken_as_resolved": "26%"}, "refractive index": {"bar": "missed, with an error in a change of 4.1% among films, against a bar of 3.5% and 19% for predicting no change", "least_change_taken_as_resolved": "7%"}, "dielectric constant κ": {"bar": "missed, with an error in a change of 37% (45% among films), against a bar of 15% and 90% for predicting no change", "least_change_taken_as_resolved": "45%"}, "Tauc gap": {"bar": "missed, with an error in a change of 23%, against a bar of 9% and 39% for predicting no change", "least_change_taken_as_resolved": "26%"}, "mean bond length": {"bar": "missed, with an error in a change of 2.7% among films, against a bar of 2% and 22% for predicting no change", "least_change_taken_as_resolved": "4%"}, "mean coordination number": {"bar": "missed, with an error in a change of 13% (15% among films), against a bar of 10% and 69% for predicting no change", "least_change_taken_as_resolved": "17%"}}}, "density_g_per_cm3": {"mean": 2.651, "standard_error": 0.029, "cells": 6}, "youngs_modulus_gpa": {"mean": 92.695, "standard_error": 4.089, "cells": 6}, "refractive_index": {"mean": 1.552, "standard_error": 0.007, "cells": 4}, "static_dielectric_constant": {"mean": 5.84, "standard_error": 0.399, "cells": 4}, "tauc_gap_ev": {"mean": 6.356, "standard_error": 0.071, "cells": 4}, "mean_coordination": {"mean": 4.243, "standard_error": 0.022, "cells": 6}, "mean_bond_length_angstrom": {"mean": 1.71, "standard_error": 0.002, "cells": 6}, "formation_energy_ev_per_atom": {"mean": -2.971, "standard_error": 0.005, "cells": 6}, "reuss_lower_bound_on_youngs_modulus_gpa": 82.649, "neighbours": {"Al": {"O": {"number": 4.403, "median_distance_angstrom": 1.791}}, "O": {"Al": {"number": 1.422, "median_distance_angstrom": 1.791}, "P": {"number": 0.375, "median_distance_angstrom": 1.526}, "Si": {"number": 0.568, "median_distance_angstrom": 1.629}}, "P": {"O": {"number": 4.0, "median_distance_angstrom": 1.526}}, "Si": {"O": {"number": 4.037, "median_distance_angstrom": 1.629}}}, "spectrum": {"note": "Near and below the gap it includes the defect states that so fast a quench leaves.", "photon_energy_ev": [5.4, 5.9, 6.4, 6.9, 7.4, 7.9, 8.4, 8.9, 9.4], "epsilon_2": [0.0, 0.004, 0.023, 0.065, 0.155, 0.257, 0.424, 0.597, 0.814]}, "notes_on_the_results": {"remarks": ["HSE06's highest filled and lowest empty levels at Γ, which may be a defect's, lie 5.61, 5.86, 5.97, 6.15 eV apart in the cells. It puts the six levels on each side of the gap 1.15 eV further apart, on average, than r²SCAN does.", "Tauc's line is fitted to the cells' mean r²SCAN spectrum of independent electrons, raised by that much, where α is 30,000 to 200,000 cm⁻¹. α first reaches 10,000 cm⁻¹ at 6.75 eV and 100,000 cm⁻¹ at 8.40 eV.", "The cells' own indices are 1.541, 1.567, 1.540, 1.560, and those cells' mean density is 2.630 g/cm³."]}, "run_times": ["melt and quench on the learned potential PET-MAD-S 1.6 (with VASP's single points, to correct its pressure), 6 runs (98 to 103 atoms): 2,869 to 6,097 s each on 4 vCPUs (AMD EPYC, Intel Xeon).", "r²SCAN+rVV10 relaxation in VASP, 6 runs (98 to 103 atoms): 229 to 403 s each on 16 vCPUs (AMD EPYC, Intel Xeon).", "r²SCAN response to a field in VASP, 4 runs (98 to 103 atoms): 937 to 1,856 s each on 16 vCPUs (AMD EPYC).", "r²SCAN+rVV10 force constants in VASP, 4 runs (98 to 103 atoms): 522 to 948 s each on 16 vCPUs (AMD EPYC, Intel Xeon).", "r²SCAN+rVV10 elastic constants in VASP, 6 runs (98 to 103 atoms): 770 to 1,216 s each on 16 vCPUs (AMD EPYC, Intel Xeon).", "HSE06 levels in VASP, 4 runs (98 to 103 atoms): 90 to 181 s each on 16 vCPUs (AMD EPYC, Intel Xeon).", "r²SCAN optical spectrum in VASP, 4 runs (98 to 103 atoms): 374 to 911 s each on 16 vCPUs (AMD EPYC, Intel Xeon)."]}